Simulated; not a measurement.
{"formula": "BaZn3Sn4O12", "space_group": "Im-3", "property": "point defect", "of": {"defect": "Dy on Ba's site"}, "method": {"name": "HSE06 supercell at one k-point, with the atoms held where r²SCAN left them after a search in PBEsol, and corrected for its size, with the 4f electrons of Dy held in the core, as many as Dy³⁺ has", "program": "VASP 6.6.1, with our DFT code for the band gap and the permittivities, and pydefect 0.10.1 for the correction", "known_error": "This sort of defect wasn't checked systematically, but donors' levels deeper than 0.1 eV were 0.3 eV from measured ones on average, and anion vacancies' 0.5 eV; any level at which the 4f shell of Dy gains or loses an electron is missing, and so is any charge that needs one."}, "notes": ["Charges from +1 to −1 were calculated, in a supercell of 80 atoms whose images lie 11.0 Å apart. There, at one mean-value k-point, away from Γ, VASP relaxed ten defect structures with PBEsol, and then, with r²SCAN, the best at each charge that the defect held. A relaxation stops, often at its first step in the second functional, once it is predicted to gain under 4 meV more in the first or 8 meV in the second, and that gain is counted. One that runs out of steps may have up to 50 meV left. The size correction (after Kumagai and Oba) uses a static permittivity of 22.", "Only the nearest neighbours are listed, so longer bonds may be left out.", "The remaining notes are on the crystal's structure and ground state.", "The gap of an oxide of Zn, Cd, In or tetravalent Sn in r²SCAN is often half the real one."], "caution": "Some of these results are doubtful; see the notes after them.", "values": {"host_band_gap_eV": 2.95, "stable_charges": [1, 0], "transition_levels": [{"charges": "+1/0", "above_valence_band_eV": 2.95, "below_conduction_band_eV": 0.0, "kind": "shallow donor"}]}, "structure": {"cell": {"a": 7.794}, "sites": [["Ba", "2a", 0, 0, 0], ["Zn", "6b", 0, 0.5, 0.5], ["Sn", "8c", 0.25, 0.25, 0.25], ["O", "24g", 0, 0.1814, 0.3104]], "relaxed_in": "r²SCAN", "starting_structure": "a calculated one from the Alexandria database"}, "ground_state": {"method": "r²SCAN", "program": "our DFT code", "energy_above_hull_meV_per_atom": 79, "magnetic_order": "none"}, "notes_on_the_results": {"notes": ["VASP then ran HSE06 on two of the defect's structures and on the perfect cell, with the atoms held. Those are the states that were stable in r²SCAN or might become so, and the hybrid hasn't tested any other charge. The valence-band top is the perfect cell's highest level, moved by r²SCAN's step from its k-point to the true top, and the gap of 3.0 eV is HSE06's by our DFT code. These values leave out spin–orbit coupling, which hardly changes the ground state's gap.", "As the Fermi level rises through the gap, the defect's charge goes from +1 to 0. (+1/0) is shallow: no deeper state of its electron was found, and a hydrogen-like model with a calculated band mass of 0.24 free-electron masses binds it by under 0.01 eV. No negative state was found to be stable in the gap.", "Counting from the valence-band top, the study from r²SCAN's energies, in the same gap, has (+1/0) shallow, under 0.01 eV from the conduction-band bottom by a hydrogen-like model.", "At a charge of +1, it has 12 O at 2.59 to 2.69 Å and 8 Sn at 3.33 to 3.40 Å, where Ba had 12 O at 2.80 Å and 8 Sn at 3.37 Å.", "In HSE06 some of the charge is in a band at a charge of 0, so that state is left out.", "The 4f electrons of Dy are held in the core, so any band edge, level or trapping that they would bring is left out. At a charge of −1 the extra electrons spread widely from each of the search's usual starting structures that settled in PBEsol, whose conduction band lies too low. So four distorted starting structures were relaxed again at a k-point where that band lies 0.82 eV higher. None gave a settled structure with those electrons localised in the gap. A DX centre isn't ruled out.", "These further numbers aren't settled. A state at a charge of 0 isn't counted, since some of the charge is in a band. If it is counted, then by HSE06's own states, at +1 and 0, (+1/0) lies 0.76 eV inside the conduction band. The energy of so spread an electron depends on the cell. At its one k-point, the perfect crystal's lowest empty level lies 0.94 eV above the conduction-band bottom, and the electron gains up to 0.14 eV by exchange with itself.", "A shallow level's depth isn't the hybrid's own, since the model takes its mass and permittivity from the study in r²SCAN. HSE06 often makes so wide a gap too narrow, by a few tenths of an eV or, in the widest, by over 2 eV, so levels may lie further from one edge or both than is given, and one just inside the true gap may be missed."]}, "run_times": {"this_property": ["Our DFT code, r²SCAN single point (20 atoms, 32 k-points): 7 s on 4 vCPUs (Intel Xeon).", "Our DFT code, HSE06 single point with band energies (20 atoms, 32 k-points, bands at 1 k-point): 53 s on 16 vCPUs (Intel Xeon).", "Our DFT code, r²SCAN single point with band energies (20 atoms, 5×5×5 k-mesh, bands at 4 k-points): 11 s on 4 vCPUs (Intel Xeon).", "Our DFT code, r²SCAN DFPT Γ-point phonons, permittivity and Born charges with their ground state (20 atoms, 4×4×4 k-mesh, further k-points of its own for the field's response): 71 s on 16 vCPUs (Intel Xeon).", "Our DFT code, r²SCAN DFPT Γ-point phonons with their ground state (20 atoms, 256 k-points): 1.7 min on 16 vCPUs (Intel Xeon).", "pydefect, finite-size charge corrections, 10 runs: 2 to 3 s each on 4 vCPUs, summing to 26 s.", "Its runs, timed or not, include those on the perfect crystal, and the semilocal search for the defect's structures."]}}